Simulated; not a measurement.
{"formula": "ScIrGa", "space_group": "P-62m", "property": "Bader charges", "method": {"name": "r²SCAN, with Bader's analysis of the density", "program": "our DFT code", "known_error": "In our tests on over 100 crystals, our DFT code's and VASP's mean charges of an element differed by 0.01 e in the median, and by about 0.3 e at most, in perchlorates, where our DFT code's match a calculation with all the electrons."}, "notes": ["Sites are numbered by element in the order of the structure's list, and are given only where an element's atoms differ by 0.05 e or more.", "A Bader charge is not an oxidation state: in a salt it's usually smaller, and in an alloy it also counts how the atoms share the space.", "Our own script averages the atoms' charges, and gives any maximum of the density on a bond between two like atoms of a non-metal or metalloid to those atoms.", "Electrons between the atoms, as in an electride, count as an atom's unless the density has a maximum there.", "The values leave out spin–orbit coupling."], "caution": "The crystal's structure or ground state is in some doubt; see the notes after the results.", "values": {"mean_charges_e": {"Sc": 1.63, "Ir": -1.84, "Ga": 0.21}, "charges_of_unlike_sites_e": {"Ir1": -1.71, "Ir2": -1.91}, "mean_basin_volumes_Å3": {"Sc": 10.5, "Ir": 25.4, "Ga": 15.0}}, "structure": {"cell": {"a": 6.98, "c": 3.619}, "sites": [["Sc", "3f", 0.4026, 0, 0], ["Ir", "1a", 0, 0, 0], ["Ir", "2d", "1/3", "2/3", 0.5], ["Ga", "3g", 0.7392, 0, 0.5]], "relaxed_in": "r²SCAN", "starting_structure": "a calculated one from the Alexandria database"}, "ground_state": {"method": "r²SCAN", "program": "our DFT code", "energy_above_hull_meV_per_atom": 29, "magnetic_order": "none"}, "notes_on_the_results": {"notes": ["The remaining notes are on the crystal's structure and ground state.", "Another structure of this formula, one built by analogy with a form of YIrGa, in space group Pnma, lies 20 meV per atom below the crystal."]}, "run_times": {"this_property": ["Our DFT code, r²SCAN single point with Bader charges (9 atoms, 686 k-points): 26 s on 4 vCPUs (AMD EPYC)."]}}